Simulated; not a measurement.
{"formula": "BaYbCdSb2", "space_group": "Cmc2_1", "property": "electric field gradients and quadrupole couplings", "method": {"name": "r²SCAN+rVV10", "program": "dft", "known_error": "In our tests on 74 crystals, 83 quadrupole couplings of various elements lay typically 10% from the measured ones, and within 25% four times in five, though small ones can be far off."}, "notes": ["The gradients are for atoms at rest. Vzz is the tensor's principal value of largest size. A coupling is the size of eQVzz/h, for the isotope's tabulated quadrupole moment Q (Stone, IAEA, INDC(NDS)-0833, 2021). A site's number counts its element's sites in the structure's order.", "Spin–orbit coupling is left out, which can move the gradients at and beside Yb and Sb. In our tests it moved some heavy elements' by next to nothing, and Bi's in Bi₂Se₃ by over half.", "The remaining notes are on the crystal's structure and ground state.", "r²SCAN binds trivalent Yb too weakly, by about 0.6 eV for each Yb atom beyond its usual error, and divalent YbCl₂ by 0.4, in our tests against measurement."], "caution": "Some of these results are doubtful; see the notes after them.", "values": {"sites": {"Ba": {"Vzz_1e21_V_per_m2": -2.54, "asymmetry": 0.8, "isotope": "137Ba", "quadrupole_coupling_size_MHz": 14.5, "highest_NQR_line_MHz": 7.98}, "Yb": {"Vzz_1e21_V_per_m2": null}, "Cd": {"Vzz_1e21_V_per_m2": 5.47, "asymmetry": 0.65}, "Sb1": {"Vzz_1e21_V_per_m2": -18.5, "asymmetry": 0.23, "Vzz_axis": "at 85° to its shortest bond (to Cd)", "isotope": "121Sb", "quadrupole_coupling_size_MHz": 242, "highest_NQR_line_MHz": 72.0}, "Sb2": {"Vzz_1e21_V_per_m2": 15.4, "asymmetry": 0.48, "Vzz_axis": "at 33° to its shortest bond (to Cd)", "isotope": "121Sb", "quadrupole_coupling_size_MHz": 202, "highest_NQR_line_MHz": 58.2}}}, "structure": {"cell": {"a": 4.71, "b": 18.678, "c": 7.322}, "sites": [["Ba", "4a", 0, 0.1974, 0], ["Yb", "4a", 0, 0.0194, 0.302], ["Cd", "4a", 0, 0.4055, 0.1324], ["Sb", "4a", 0, 0.165, 0.5118], ["Sb", "4a", 0, 0.4418, 0.5235]], "relaxed_in": "r²SCAN+rVV10", "starting_structure": "a calculated one from the Materials Project"}, "ground_state": {"method": "r²SCAN+rVV10", "program": "dft", "energy_above_hull_meV_per_atom": 0, "magnetic_order": "none"}, "notes_on_the_results": {"notes": ["In 10²¹ V/m², Vzz comes out as +5.93 (asymmetry 0.29) at Yb. That isn't given as a value, since the f shell may be partly filled, and this calculation can't be relied on for which of its orbitals are filled.", "By Löwdin's projections, Sb1's p orbital along the axis of Vzz holds 1.45 electrons, and the two across it 1.34 each on average; Sb2's p orbital along the axis of Vzz holds 1.29 electrons, and the two across it 1.36 each on average. These counts move charge from anions to cations, so they compare only between sites with like neighbours, and to about 0.03 electron. In our tests an imbalance of under 0.2 electron followed the gradient poorly.", "At Ba and Cd, a coarser mesh of k-points may change the gradient by up to a quarter, or by 0.04 × 10²¹ V/m² where it is small.", "The remaining notes are on the crystal's structure and ground state.", "r²SCAN puts ytterbium's filled 4f states too high, which often closes a gap. In that functional the crystal's electrons nearly fill whole bands, so the real one may well be a semiconductor.", "Spin–orbit coupling takes the ground state's density of states at the Fermi level from 0.26 to 3.45 per eV per atom. So large a change may come from a sharp peak, and is then unreliable."]}, "run_times": {"this_property": ["r²SCAN+rVV10 single point with electric field gradients, 2 runs (10 atoms): 51 s (756 k-points) and 2.1 min (1,296 k-points) on 16 vCPUs (AMD EPYC).", "r²SCAN+rVV10 single point (10 atoms, 360 k-points): 51 s on 16 vCPUs (AMD EPYC).", "Together these used 61 vCPU-minutes."]}}